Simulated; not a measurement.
{"material": "Ta(110) on SrF₂(111) (fluorite structure)", "family": "metal films on oxides and halides", "design": {"metal": "Ta(110)", "substrate": "SrF2(111)"}, "interface": "Ta(110) on SrF₂(111) (fluorite structure)", "metal_structure": "bcc", "model": "A clean film on a clean face, at 0 K. It is strained to a common cell with at least six of its atoms to a layer, and never to a smaller one or a multiple of that, even where the two lattices match, so it usually meets the face at many different sites. The work of adhesion is the work to part them, or twice the metal's surface energy if that is less. The contact angle follows from it by the Young–Dupré equation.", "method": "r²SCAN+rVV10 with PAW at 450 eV, in the DFT code. The learned potential PET-MAD searched for the face's reconstruction and the film's placing, and DFT relaxed the lowest that it found, with the ceramic's lower half held and the film's outer layers rigid. There is no dipole correction. Each material's crystal and surface energy, and an insulator's band edges, were calculated once beforehand, and aren't among this design's timed runs.", "check_against_measurements": {"summary": "The work of adhesion was compared with published wetting, mostly read at second hand (Harding 1970, Ogino 1973, Li 1992, Gladkikh 2015, and others). Nearly all is of liquid drops, whose works were divided by 0.78, the median ratio of the liquids' measured tensions to the calculated surface energies. On 46 pairs, changes were 0.73 J/m² off, against 0.84 for predicting none, but changes of substrate alone were no better than predicting none, and Fe, Co and Ni on silica came out about 1 J/m² too low. So the least change is supported only for a change of metal. A single contact angle, fitted to all pairs, does better, at 0.60. Pairs that reacted in the laboratory were left out, though some are allowed here, such as Ti on MgO. The angle was not scored, and the height and the barrier are unchecked. Three pairs that were found later, on Y₂O₃ and BaTiO₃, were missed by 0.4 to 0.6 J/m², and leave those figures nearly as they are. Only 16 of the listed crystals were compared, so the rest are unchecked, as are films of Sb, Bi and compounds.", "properties": {"work of adhesion": {"bar": "missed, with an error in a change of 0.73 J/m² where at most 0.45 was allowed, and 73% of signs right where 80% were needed", "least_change_taken_as_resolved": "0.8 J/m²"}}, "failed": {"a work of adhesion's change between two substrates": "an error in a change of 0.68 J/m², against a bar of 0.45 and 0.60 for predicting no change"}}, "work_of_adhesion_J_per_m2": 0.6, "work_to_part_J_per_m2": 0.6, "work_to_part_before_sides_relax_J_per_m2": 1.21, "work_to_part_by_PET_MAD_J_per_m2": 0.52, "given_back_as_sides_relax_J_per_m2": {"film": 0.35, "ceramic": 0.25}, "contact_angle_degrees": 142, "metal_surface_energy_J_per_m2": 2.86, "ceramic_surface_energy_mean_of_both_faces_J_per_m2": 0.53, "first_layer_above_highest_ceramic_atom_angstrom": 2.3, "first_layer_to_nearest_ceramic_atom": {"Ta–F": {"least_angstrom": 2.2, "mean_angstrom": 2.91, "film_atoms": 15, "film_atoms_near_the_least": 7, "near_means_within_angstrom": 0.35}, "Ta–Sr": {"least_angstrom": 3.54, "mean_angstrom": 3.72, "film_atoms": 15, "film_atoms_near_the_least": 12, "near_means_within_angstrom": 0.35}}, "in_the_top_angstrom_of_a_cell_of_the_bare_face": "1 F and 1 Sr", "area_angstrom2": 115.1, "film_principal_strains": [0.0097, -0.0107], "angle_as_laid_between_film_shortest_in_plane_bond_and_face_shortest_repeat_degrees": 4.7, "k_mesh": [3, 3, 1], "electron_barrier_with_HSE06_edges_eV": 2.36, "ceramic_HSE06_gap_on_its_mesh_eV": 9.11, "barrier_range_over_the_middle_atoms_eV": 0.36, "barrier_definition": "The bulk's HSE06 conduction edge, lined up on the electrostatic potential at the slab's middle atoms, less the slab's r²SCAN+rVV10 Fermi level. The range is the span of those atoms' line-ups. That span is between single sites of a thin, relaxed slab, and isn't the mean's error. In 173 test designs the innermost atoms alone moved the mean by at most about 0.25 eV.", "bulk_HSE06_and_r2SCAN_edges_seconds_on_16_CPUs": 8, "structure_relaxed_by_PET_MAD": {"cell_angstrom": [[8.151, 7.059, 0.0], [-8.151, 7.059, 0.0], [0.0, 0.0, 28.948]], "elements": ["F", "F", "F", "F", "F", "F", "F", "F", "Sr", "Sr", "Sr", "Sr", "Sr", "Sr", "Sr", "Sr", "F", "F", "F", "F", "F", "F", "F", "F", "F", "F", "F", "F", "F", "F", "F", "F", "Sr", "Sr", "Sr", "Sr", "Sr", "Sr", "Sr", "Sr", "F", "F", "F", "F", "F", "F", "F", "F", "F", "F", "F", "F", "F", "F", "F", "F", "Sr", "Sr", "Sr", "Sr", "Sr", "Sr", "Sr", "Sr", "F", "F", "F", "F", "F", "F", "F", "F", "Ta", "Ta", "Ta", "Ta", "Ta", "Ta", "Ta", "Ta", "Ta", "Ta", "Ta", "Ta", "Ta", "Ta", "Ta", "Ta", "Ta", "Ta", "Ta", "Ta", "Ta", "Ta", "Ta", "Ta", "Ta", "Ta", "Ta", "Ta", "Ta", "Ta", "Ta", "Ta", "Ta", "Ta", "Ta", "Ta", "Ta", "Ta", "Ta", "Ta", "Ta", "Ta", "Ta", "Ta", "Ta", "Ta", "Ta", "Ta", "Ta", "Ta", "Ta", "Ta", "Ta", "Ta", "Ta", "Ta", "Ta", "Ta", "Ta", "Ta"], "positions_angstrom": [[0.007, 9.411, 5.5], [-6.106, 5.882, 5.5], [2.044, 5.882, 5.5], [4.082, 9.411, 5.5], [-2.031, 5.882, 5.5], [-4.069, 9.411, 5.5], [6.12, 5.882, 5.5], [0.007, 2.352, 5.5], [-2.033, 8.235, 6.324], [0.004, 11.764, 6.324], [0.004, 4.706, 6.324], [2.042, 8.235, 6.324], [-4.071, 4.706, 6.324], [-6.109, 8.235, 6.324], [4.08, 4.706, 6.324], [6.117, 8.235, 6.324], [-4.07, 7.059, 7.172], [-2.032, 10.589, 7.172], [-2.032, 3.53, 7.172], [0.005, 7.059, 7.172], [2.043, 10.589, 7.172], [-8.145, 7.059, 7.172], [2.043, 3.53, 7.172], [4.081, 7.059, 7.172], [-2.036, 8.234, 8.812], [0.002, 11.764, 8.812], [0.002, 4.705, 8.812], [2.039, 8.234, 8.812], [-4.074, 4.705, 8.812], [-6.111, 8.234, 8.812], [4.077, 4.705, 8.812], [6.114, 8.234, 8.812], [-4.075, 7.059, 9.662], [-2.038, 10.588, 9.662], [-2.038, 3.529, 9.662], [-0.0, 7.059, 9.662], [2.038, 10.588, 9.662], [0.0, 0.0, 9.662], [2.038, 3.529, 9.662], [4.075, 7.059, 9.662], [0.037, 9.472, 10.639], [-6.112, 5.873, 10.648], [2.041, 5.875, 10.47], [4.045, 9.469, 10.638], [-2.025, 5.864, 10.505], [-4.075, 9.4, 10.595], [6.103, 5.861, 10.504], [0.001, 2.343, 10.597], [-3.987, 7.042, 12.296], [-2.067, 10.514, 12.289], [-2.003, 3.465, 12.287], [0.056, 7.118, 12.143], [2.046, 10.645, 12.519], [-0.085, 14.101, 12.287], [2.036, 3.551, 12.218], [4.031, 7.118, 12.148], [0.009, 9.432, 13.14], [-6.121, 5.978, 13.141], [2.042, 5.878, 12.888], [4.08, 9.428, 13.141], [-1.916, 5.868, 12.91], [-4.115, 9.41, 13.104], [5.999, 5.861, 12.91], [0.031, 2.346, 13.11], [-1.647, 7.93, 14.142], [-0.412, 11.831, 14.129], [0.121, 4.876, 13.994], [2.047, 8.007, 14.045], [-3.612, 4.76, 14.161], [-6.116, 8.284, 13.677], [3.972, 4.868, 13.983], [5.786, 7.95, 14.117], [2.072, 12.145, 16.677], [0.453, 9.733, 16.711], [-1.35, 7.5, 16.221], [5.123, 12.115, 16.217], [0.498, 14.528, 16.574], [-0.976, 12.121, 16.202], [-2.814, 9.905, 16.602], [3.648, 14.53, 16.574], [-1.19, 16.957, 16.614], [-2.66, 14.564, 16.207], [-4.376, 12.222, 16.143], [-6.082, 9.934, 16.535], [3.691, 9.726, 16.712], [-6.082, 14.555, 16.154], [-7.787, 12.22, 16.149], [3.728, 12.179, 18.778], [2.073, 9.792, 18.831], [0.424, 7.442, 18.656], [-1.199, 5.137, 18.654], [2.075, 14.541, 18.778], [0.419, 12.18, 18.777], [-1.211, 9.817, 18.777], [-2.82, 7.482, 18.724], [0.455, 16.928, 18.744], [-1.184, 14.539, 18.722], [-2.805, 12.196, 18.65], [-4.455, 9.871, 18.738], [-2.794, 16.873, 18.783], [-4.431, 14.5, 18.655], [-6.078, 12.218, 18.63], [2.072, 12.187, 21.118], [0.442, 9.834, 21.118], [-1.189, 7.481, 21.118], [5.332, 12.187, 21.118], [0.442, 14.54, 21.118], [-1.189, 12.187, 21.118], [-2.819, 9.834, 21.118], [3.702, 14.54, 21.118], [-1.189, 16.893, 21.118], [-2.819, 14.54, 21.118], [-4.449, 12.187, 21.118], [-6.079, 9.834, 21.118], [3.702, 9.834, 21.118], [-6.079, 14.54, 21.118], [-7.709, 12.187, 21.118], [3.702, 12.187, 23.448], [2.072, 9.834, 23.448], [0.441, 7.481, 23.448], [-1.189, 5.128, 23.448], [2.072, 14.54, 23.448], [0.441, 12.187, 23.448], [-1.189, 9.834, 23.448], [-2.819, 7.481, 23.448], [0.441, 16.893, 23.448], [-1.189, 14.54, 23.448], [-2.819, 12.187, 23.448], [-4.449, 9.834, 23.448], [-2.819, 16.893, 23.448], [-4.449, 14.54, 23.448], [-6.079, 12.187, 23.448]]}, "structure_relaxed_by_DFT": {"cell_angstrom": [[8.151, 7.059, 0.0], [-8.151, 7.059, 0.0], [0.0, 0.0, 28.948]], "elements": ["F", "F", "F", "F", "F", "F", "F", "F", "Sr", "Sr", "Sr", "Sr", "Sr", "Sr", "Sr", "Sr", "F", "F", "F", "F", "F", "F", "F", "F", "F", "F", "F", "F", "F", "F", "F", "F", "Sr", "Sr", "Sr", "Sr", "Sr", "Sr", "Sr", "Sr", "F", "F", "F", "F", "F", "F", "F", "F", "F", "F", "F", "F", "F", "F", "F", "F", "Sr", "Sr", "Sr", "Sr", "Sr", "Sr", "Sr", "Sr", "F", "F", "F", "F", "F", "F", "F", "F", "Ta", "Ta", "Ta", "Ta", "Ta", "Ta", "Ta", "Ta", "Ta", "Ta", "Ta", "Ta", "Ta", "Ta", "Ta", "Ta", "Ta", "Ta", "Ta", "Ta", "Ta", "Ta", "Ta", "Ta", "Ta", "Ta", "Ta", "Ta", "Ta", "Ta", "Ta", "Ta", "Ta", "Ta", "Ta", "Ta", "Ta", "Ta", "Ta", "Ta", "Ta", "Ta", "Ta", "Ta", "Ta", "Ta", "Ta", "Ta", "Ta", "Ta", "Ta", "Ta", "Ta", "Ta", "Ta", "Ta", "Ta", "Ta", "Ta", "Ta"], "positions_angstrom": [[0.007, 9.411, 5.5], [-6.106, 5.882, 5.5], [2.044, 5.882, 5.5], [4.082, 9.411, 5.5], [-2.031, 5.882, 5.5], [-4.069, 9.411, 5.5], [6.12, 5.882, 5.5], [0.007, 2.352, 5.5], [-2.033, 8.235, 6.324], [0.004, 11.764, 6.324], [0.004, 4.706, 6.324], [2.042, 8.235, 6.324], [-4.071, 4.706, 6.324], [-6.109, 8.235, 6.324], [4.08, 4.706, 6.324], [6.117, 8.235, 6.324], [-4.07, 7.059, 7.172], [-2.032, 10.589, 7.172], [-2.032, 3.53, 7.172], [0.005, 7.059, 7.172], [2.043, 10.589, 7.172], [-8.145, 7.059, 7.172], [2.043, 3.53, 7.172], [4.081, 7.059, 7.172], [-2.036, 8.234, 8.812], [0.002, 11.764, 8.812], [0.002, 4.705, 8.812], [2.039, 8.234, 8.812], [-4.074, 4.705, 8.812], [-6.111, 8.234, 8.812], [4.077, 4.705, 8.812], [6.114, 8.234, 8.812], [-4.075, 7.059, 9.662], [-2.038, 10.588, 9.662], [-2.038, 3.529, 9.662], [0.0, 7.059, 9.662], [2.038, 10.588, 9.662], [0.0, 0.0, 9.662], [2.038, 3.529, 9.662], [4.075, 7.059, 9.662], [0.019, 9.445, 10.577], [-6.111, 5.869, 10.58], [2.04, 5.881, 10.445], [4.059, 9.444, 10.578], [-2.006, 5.855, 10.465], [-4.067, 9.408, 10.54], [6.084, 5.854, 10.464], [-0.005, 2.35, 10.54], [-3.934, 6.994, 12.19], [-2.046, 10.502, 12.22], [-2.019, 3.447, 12.218], [0.058, 7.108, 12.112], [2.045, 10.603, 12.323], [-0.13, 14.052, 12.185], [2.042, 3.58, 12.148], [4.033, 7.108, 12.113], [0.029, 9.413, 13.119], [-6.111, 5.906, 13.105], [2.046, 5.862, 12.882], [4.061, 9.413, 13.123], [-1.902, 5.842, 12.887], [-4.087, 9.374, 13.057], [5.993, 5.841, 12.885], [0.017, 2.313, 13.057], [-1.738, 7.965, 14.042], [-0.351, 11.848, 14.044], [0.108, 4.842, 13.912], [2.049, 8.016, 13.944], [-3.693, 4.784, 14.059], [-6.111, 8.22, 13.232], [3.987, 4.84, 13.909], [5.847, 7.97, 14.032], [2.064, 12.153, 16.62], [0.436, 9.732, 16.628], [-1.374, 7.506, 16.162], [5.037, 12.147, 16.155], [0.536, 14.626, 16.504], [-0.911, 12.15, 16.149], [-2.786, 9.941, 16.557], [3.591, 14.627, 16.505], [-1.239, 16.997, 16.558], [-2.654, 14.564, 16.158], [-4.338, 12.26, 16.111], [-6.089, 9.968, 16.494], [3.69, 9.728, 16.632], [-6.092, 14.544, 16.107], [-7.846, 12.257, 16.113], [3.707, 12.2, 18.728], [2.063, 9.802, 18.76], [0.403, 7.454, 18.591], [-1.239, 5.172, 18.593], [2.064, 14.606, 18.735], [0.42, 12.2, 18.727], [-1.207, 9.838, 18.74], [-2.846, 7.514, 18.665], [0.43, 16.968, 18.702], [-1.178, 14.571, 18.664], [-2.785, 12.231, 18.59], [-4.454, 9.911, 18.701], [-2.815, 16.896, 18.741], [-4.428, 14.512, 18.589], [-6.088, 12.261, 18.58], [2.064, 12.208, 21.006], [0.434, 9.855, 21.006], [-1.196, 7.502, 21.006], [5.324, 12.208, 21.006], [0.434, 14.561, 21.006], [-1.196, 12.208, 21.006], [-2.826, 9.855, 21.006], [3.694, 14.561, 21.006], [-1.196, 16.914, 21.006], [-2.826, 14.561, 21.006], [-4.456, 12.208, 21.006], [-6.087, 9.855, 21.006], [3.694, 9.855, 21.006], [-6.087, 14.561, 21.006], [-7.717, 12.208, 21.006], [3.694, 12.208, 23.336], [2.064, 9.855, 23.336], [0.434, 7.502, 23.336], [-1.196, 5.149, 23.336], [2.064, 14.561, 23.336], [0.434, 12.208, 23.336], [-1.196, 9.855, 23.336], [-2.826, 7.502, 23.336], [0.434, 16.914, 23.336], [-1.196, 14.561, 23.336], [-2.826, 12.208, 23.336], [-4.456, 9.855, 23.336], [-2.826, 16.914, 23.336], [-4.456, 14.561, 23.336], [-6.087, 12.208, 23.336]]}, "notes_on_the_results": {"warnings": ["The ceramic's top, from which the height is taken, is at its highest F, and 0.25 Å above the bare face's. Of the atoms in its outer 1 Å, 7 of 8 F have risen by 0.12 to 0.25 Å, 3 of 8 Sr have risen by 0.11 to 0.14 Å, 1 of 8 F has sunk by 0.58 Å and 1 of 8 Sr has sunk by 0.10 Å. The rest have kept their heights within 0.1 Å."]}, "run_times": ["search of a film's placings with PET-MAD (132 atoms): 112 s on 16 vCPUs (AMD EPYC).", "r²SCAN+rVV10 relaxation of a slab, 5 runs (60 to 132 atoms): 43 to 510 s each on 16 vCPUs (AMD EPYC, Intel Xeon).", "r²SCAN+rVV10 levels of a slab (132 atoms): 134 s on 16 vCPUs (AMD EPYC)."]}